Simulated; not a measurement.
{"formula": "TiAg3Zn12", "space_group": "P4/mmm", "property": "electric field gradients and quadrupole couplings", "method": {"name": "r²SCAN", "program": "dft", "known_error": "In our tests on 74 crystals, 83 quadrupole couplings of various elements lay typically 10% from the measured ones, and within 25% four times in five, though small ones can be far off."}, "notes": ["The gradients are for atoms at rest. Vzz is the tensor's principal value of largest size. A coupling is the size of eQVzz/h, for the isotope's tabulated quadrupole moment Q (Stone, IAEA, INDC(NDS)-0833, 2021). A site's number counts its element's sites in the structure's order."], "caution": "Some of these results are doubtful; see the notes after them.", "structure": {"cell": {"a": 4.029, "c": 14.582}, "sites": [["Ti", "1a", 0, 0, 0], ["Ag", "1b", 0, 0, 0.5], ["Ag", "2g", 0, 0, 0.2464], ["Zn", "1c", 0.5, 0.5, 0], ["Zn", "1d", 0.5, 0.5, 0.5], ["Zn", "2h", 0.5, 0.5, 0.2548], ["Zn", "4i", 0, 0.5, 0.1239], ["Zn", "4i", 0, 0.5, 0.3749]], "relaxed_in": "r²SCAN", "starting_structure": "a calculated one from the Alexandria database"}, "values": {"sites": {"Ti": {"Vzz_1e21_V_per_m2": 0.47, "asymmetry": 0.0, "isotope": "49Ti", "quadrupole_coupling_size_MHz": 2.79, "highest_NQR_line_MHz": 0.597}, "Ag1": {"Vzz_1e21_V_per_m2": 2.8, "asymmetry": 0.0}, "Ag2": {"Vzz_1e21_V_per_m2": -0.76, "asymmetry": 0.0}, "Zn1": {"Vzz_1e21_V_per_m2": 4.98, "asymmetry": 0.0, "Vzz_axis": "along c", "isotope": "67Zn", "quadrupole_coupling_size_MHz": 14.7, "highest_NQR_line_MHz": 4.4}, "Zn2": {"Vzz_1e21_V_per_m2": 0.06, "asymmetry": 0.0, "Vzz_axis": "along c", "isotope": "67Zn", "quadrupole_coupling_size_MHz": 0.191, "highest_NQR_line_MHz": 0.057}, "Zn3": {"Vzz_1e21_V_per_m2": 2.29, "asymmetry": 0.0, "Vzz_axis": "along c", "isotope": "67Zn", "quadrupole_coupling_size_MHz": 6.74, "highest_NQR_line_MHz": 2.02}, "Zn4": {"Vzz_1e21_V_per_m2": -2.2, "asymmetry": 0.38, "Vzz_axis": "at right angles to c", "isotope": "67Zn", "quadrupole_coupling_size_MHz": 6.49, "highest_NQR_line_MHz": 1.9}, "Zn5": {"Vzz_1e21_V_per_m2": 0.37, "asymmetry": 0.26, "Vzz_axis": "along c", "isotope": "67Zn", "quadrupole_coupling_size_MHz": 1.1, "highest_NQR_line_MHz": 0.325}}}, "ground_state": {"method": "r²SCAN", "program": "dft", "energy_above_hull_meV_per_atom": 32, "magnetic_order": "none"}, "notes_on_the_results": {"notes": ["At Zn2, a coarser mesh of k-points changes the gradient by 31%.", "At Zn5, a coarser mesh of k-points changes the gradient by 25%.", "At Ti, Ag1 and Ag2, a coarser mesh of k-points may change the gradient by up to a quarter, or by 0.04 × 10²¹ V/m² where it is small."]}, "run_times": {"this_property": ["r²SCAN single point with electric field gradients (16 atoms, 726 k-points): 16 s on 16 vCPUs (AMD EPYC).", "r²SCAN single point with electric field gradients (16 atoms, 392 k-points): 34 s on 4 vCPUs (AMD EPYC).", "Together these used 6.5 vCPU-minutes."]}}